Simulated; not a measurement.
{"formula": "Sr5Sb3", "space_group": "P6_3/mcm", "property": "phonon spectrum", "method": {"name": "harmonic phonons by finite displacements in r²SCAN+rVV10", "program": "The DFT code for the forces and phonopy 4.13 for the interpolation, with our own scripts for the force constants and sums", "known_error": "In our tests on crystals that r²SCAN makes magnetic metals, the highest optical frequency at Γ, without any longitudinal shift, was typically 4% from the measured one and at worst 19% (12 crystals), but it gave a stable ferromagnet (hcp Co) a large imaginary mode in two programs."}, "notes": ["The force constants are from frozen waves at 4 distinct wavevectors, on a superlattice that is at least 14 Å across. The softest waves were calculated again with more k-points.", "The electrons are smeared by 0.15 eV, which weakens any anomaly that comes from the Fermi surface.", "The sums over the modes are given whether or not the crystal survives to each temperature, and leave out anharmonicity, thermal expansion, the electrons' part and the spins' part.", "The k-points can move a metal's low modes far: in our tests a denser mesh raised one by half in one metal, and made a large imaginary one real in another.", "The spectrum is that of this magnetic state, and weak moments that the real metal lacks could hide an instability.", "An instability that the Fermi surface causes between the calculated wavevectors could be missed, as could a weak one to a uniform strain.", "The Debye temperature is that of a Debye spectrum with the same mean frequency, and can lie far from the usual one, which rests on the sound waves.", "The dispersion's lines are in the reciprocal axes of the conventional cell, and run from Γ up to the wave that doubles the primitive cell. A point with * is interpolated, which is least sure for the lowest branches, and can make a real mode imaginary.", "The values leave out spin–orbit coupling."], "caution": "Some of these results are doubtful; see the notes after them.", "values": {"has_imaginary_modes": false, "highest_frequency_cm-1": 168, "optical_frequencies_at_gamma_cm-1": [24, 24, 37, 53, 53, 70, 70, 71, 71, 71, 71, 78, 78, 78, 81, 81, 86, 93, 94, 94, 98, 98, 100, 103, 103, 103, 106, 111, 111, 112, 112, 118, 118, 123, 124, 124, 129, 130, 145, 152, 152, 159, 160, 160, 161], "frequencies_at_zone_boundary_cm-1": {"M": [22, 37, 42, 42, 46, 46, 51, 52, 53, 61, 68, 70, 74, 76, 79, 79, 83, 85, 86, 88, 89, 89, 92, 93, 94, 95, 97, 97, 97, 98, 105, 105, 106, 118, 120, 120, 122, 127, 131, 142, 143, 144, 148, 152, 157, 161, 165, 168], "L": [43, 43, 44, 44, 45, 45, 64, 64, 66, 66, 72, 72, 74, 74, 75, 75, 80, 80, 87, 87, 89, 89, 93, 93, 96, 96, 99, 99, 99, 99, 115, 115, 119, 119, 120, 120, 129, 129, 131, 131, 132, 132, 146, 146, 158, 158, 161, 161], "A": [45, 45, 45, 45, 51, 51, 51, 51, 55, 55, 68, 68, 68, 68, 79, 79, 86, 86, 86, 86, 90, 90, 96, 96, 96, 96, 96, 96, 115, 115, 115, 115, 115, 115, 122, 122, 122, 122, 124, 124, 142, 142, 148, 148, 156, 156, 156, 156]}, "dispersion_cm-1": {"(ζ, 0, 0)": {"ζ = 0": [0, 0, 0, 24, 24, 37, 53, 53, 70, 70, 71, 71, 71, 71, 78, 78, 78, 81, 81, 86, 93, 94, 94, 98, 98, 100, 103, 103, 103, 106, 111, 111, 112, 112, 118, 118, 123, 124, 124, 129, 130, 145, 152, 152, 159, 160, 160, 161], "ζ = 1/4*": [17, 26, 29, 32, 38, 42, 50, 52, 62, 64, 66, 72, 73, 75, 76, 78, 79, 81, 88, 89, 90, 92, 92, 95, 97, 98, 98, 99, 103, 104, 104, 108, 111, 118, 119, 120, 121, 127, 128, 134, 135, 146, 150, 155, 157, 160, 163, 164], "ζ = 1/2": [22, 37, 42, 42, 46, 46, 51, 52, 53, 61, 68, 70, 74, 76, 79, 79, 83, 85, 86, 88, 89, 89, 92, 93, 94, 95, 97, 97, 97, 98, 105, 105, 106, 118, 120, 120, 122, 127, 131, 142, 143, 144, 148, 152, 157, 161, 165, 168]}, "(ζ, ζ, 0)": {"ζ = 0": [0, 0, 0, 24, 24, 37, 53, 53, 70, 70, 71, 71, 71, 71, 78, 78, 78, 81, 81, 86, 93, 94, 94, 98, 98, 100, 103, 103, 103, 106, 111, 111, 112, 112, 118, 118, 123, 124, 124, 129, 130, 145, 152, 152, 159, 160, 160, 161], "ζ = 1/3*": [23, 42, 42, 44, 44, 51, 53, 53, 56, 56, 59, 65, 75, 75, 83, 83, 83, 88, 88, 88, 88, 91, 93, 93, 95, 95, 97, 98, 98, 98, 101, 101, 107, 108, 114, 114, 129, 135, 135, 141, 143, 149, 149, 149, 157, 157, 168, 168], "ζ = 1/2": [22, 37, 42, 42, 46, 46, 51, 52, 53, 61, 68, 70, 74, 76, 79, 79, 83, 85, 86, 88, 89, 89, 92, 93, 94, 95, 97, 97, 97, 98, 105, 105, 106, 118, 120, 120, 122, 127, 131, 142, 143, 144, 148, 152, 157, 161, 165, 168]}, "(0, 0, ζ)": {"ζ = 0": [0, 0, 0, 24, 24, 37, 53, 53, 70, 70, 71, 71, 71, 71, 78, 78, 78, 81, 81, 86, 93, 94, 94, 98, 98, 100, 103, 103, 103, 106, 111, 111, 112, 112, 118, 118, 123, 124, 124, 129, 130, 145, 152, 152, 159, 160, 160, 161], "ζ = 1/4*": [24, 24, 32, 34, 34, 54, 54, 55, 64, 64, 69, 69, 70, 70, 71, 79, 79, 84, 86, 90, 96, 96, 96, 96, 96, 97, 98, 98, 104, 112, 112, 113, 116, 116, 118, 118, 124, 124, 124, 127, 131, 145, 153, 153, 155, 156, 159, 159], "ζ = 1/2": [45, 45, 45, 45, 51, 51, 51, 51, 55, 55, 68, 68, 68, 68, 79, 79, 86, 86, 86, 86, 90, 90, 96, 96, 96, 96, 96, 96, 115, 115, 115, 115, 115, 115, 122, 122, 122, 122, 124, 124, 142, 142, 148, 148, 156, 156, 156, 156]}}, "density_of_states": {"bin_width_cm-1": 10, "percent_of_modes": [0, 0, 1, 3, 6, 6, 7, 10, 10, 15, 7, 8, 7, 5, 5, 6, 3]}, "mean_frequency_cm-1": 96, "mean_frequency_by_element_cm-1": {"Sr": 98, "Sb": 94}, "debye_temperature_of_the_mean_frequency_K": 185, "widest_gap_cm-1": 0, "zero_point_energy_meV_per_atom": 17.9, "vibrational_free_energy_meV_per_atom": {"50 K": 16, "100 K": 9, "200 K": -22, "298 K": -64, "600 K": -239, "1000 K": -531}, "vibrational_entropy_J_per_K_mol_atoms": {"50 K": 8.5, "100 K": 20.9, "200 K": 36.6, "298 K": 46.3, "600 K": 63.5, "1000 K": 76.2}, "isochoric_heat_capacity_J_per_K_mol_atoms": {"50 K": 13.9, "100 K": 21.0, "200 K": 23.8, "298 K": 24.4, "600 K": 24.8, "1000 K": 24.9}, "isochoric_specific_heat_at_298_K_J_per_g_K": 0.243, "mean_on_site_force_constant_N_per_m": {"Sr": 57, "Sb": 70}, "rms_displacement_along_one_axis_at_298_K_Å": {"Sr": 0.13, "Sb": 0.106}, "rms_displacement_along_one_axis_at_0_K_Å": {"Sr": 0.049, "Sb": 0.041}, "rms_displacement_by_axis_at_298_K_Å": {"Sr": {"c": 0.163, "perpendicular to c": 0.111}, "Sb": {"c": 0.13, "perpendicular to c": 0.092}}}, "structure": {"cell": {"a": 9.525, "c": 7.377}, "sites": [["Sr", "4d", "1/3", "2/3", 0], ["Sr", "6g", 0.2533, 0, 0.25], ["Sb", "6g", 0.6102, 0, 0.25]], "relaxed_in": "r²SCAN+rVV10", "starting_structure": "a calculated one from the Materials Project"}, "ground_state": {"method": "r²SCAN+rVV10", "program": "dft", "energy_above_hull_meV_per_atom": 0, "magnetic_order": "ferromagnetic", "kind_of_order_is_decided_in_this_method": false}, "notes_on_the_results": {"notes": ["Those differ slightly, which adds to the error of any difference between the runs, and can by itself fail a check.", "The zone's boundary is listed only where a wave doubles the cell. The softest mode there has 93% of its kinetic energy on Sr, and moves the atoms mostly along c. Sr moves furthest.", "The spectrum has no gap wider than 6 cm⁻¹.", "It's calculated as a metal, without LO–TO splitting, so if the real crystal has a gap, the top of each band of modes may be too low.", "The forces are those of its calculated ferromagnetic order at 0 K.", "The remaining notes are on the crystal's structure and ground state.", "The magnetic order is undecided, since a rougher run with opposed spins, which are slight within the atomic spheres, ended near or below parallel spins and wasn't followed up. DFT often gives a metal weak moments that the real one lacks, so this one's may not be real.", "The ground state's bands, in r²SCAN+rVV10, touch or overlap only slightly, and that functional can close a real gap."]}, "run_times": {"this_property": ["r²SCAN+rVV10 single point, 26 runs (spin-polarised): from 38 s (16 atoms, 288 k-points) to 11 min (32 atoms, 144 k-points) on 16 vCPUs (AMD EPYC), summing to 3.0 h.", "r²SCAN+rVV10 single point, 8 runs (32 atoms, 320 k-points, spin-polarised): 47 to 89 min each on 32 vCPUs (AMD EPYC), summing to 11 h.", "phonopy, phonon spectrum and thermal properties from given force constants (16 atoms): 1 s on 4 vCPUs (Intel Xeon).", "phonopy, phonon density of states from given force constants (16 atoms): 1 s on 4 vCPUs (Intel Xeon).", "phonopy, phonon dispersion from given force constants (16 atoms): 1 s on 4 vCPUs (Intel Xeon).", "Together these used 389 vCPU-hours."]}}